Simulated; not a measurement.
{"formula": "TiVO4", "space_group": "Pmn2_1", "property": "band gap and magnetic moments under pressure", "method": {"name": "r²SCAN+U (U = 1.4 eV on Ti and 1 eV on V), from cells of slightly less and more volume with the shape and atoms relaxed, at 0 K", "program": "dft", "known_error": "In our tests of r²SCAN on nine mostly stiff crystals without moments, the gap's dE/d ln V was on average 1.0 eV from the measured one and its dE/dP 7 meV per GPa, though a soft crystal's error per GPa can be many times that, and those tests say nothing of a magnet's slopes."}, "notes": ["The remaining notes are on the crystal's structure and ground state.", "r²SCAN+U can choose the wrong magnetic order, or give one to a crystal that really has none.", "A U can give moments to a compound with one d electron that really has none, as it does the metal SrVO₃, and VO₂, whose ions really pair."], "caution": "The crystal's structure or ground state is in some doubt; see the notes after the results.", "values": {"gap_slope_with_pressure_meV_per_GPa": -26.0, "gap_slope_with_log_volume_eV": 4.35, "least_direct_gap_slope_with_log_volume_eV": 2.78, "log_moment_slope_with_log_volume": 0.46, "hydrostatic_bulk_modulus_GPa": 167}, "structure": {"cell": {"a": 3.829, "b": 3.695, "c": 9.579}, "sites": [["Ti", "2a", 0, 0.2391, 0], ["V", "2a", 0, 0.7019, 0.263], ["O", "2a", 0, 0.2452, 0.2231], ["O", "2a", 0, 0.2488, 0.8012], ["O", "2a", 0, 0.7435, 0.0525], ["O", "2a", 0, 0.7502, 0.4612]], "relaxed_in": "r²SCAN+U (U = 1.4 eV on Ti and 1 eV on V)", "starting_structure": "a calculated one from the Alexandria database"}, "ground_state": {"method": "r²SCAN+U", "program": "dft", "energy_above_hull_meV_per_atom": 28, "band_gap_eV": 0.95, "magnetic_order": "ferromagnetic", "kind_of_order_is_decided_in_this_method": false}, "notes_on_the_results": {"notes": ["With 2% less and more volume (steps of 0.02 in ln V), and the shape and atoms relaxed, in the same magnetic order, the pressure changes by +3.47 and −3.21 GPa, which is a bulk modulus of 167 GPa. Each 1% of volume changes a by 0.26%, b by 0.12% and c by 0.62%.", "The r²SCAN+U gap changes by −86 meV when squeezed and by +88 meV when stretched, so dE/d ln V is 4.35 eV and dE/dP is −26.0 meV per GPa.", "The least direct gap changes by −53 meV when squeezed and by +58 meV when stretched, so its dE/d ln V is 2.78 eV and its dE/dP is −16.6 meV per GPa.", "The integral of the spin density's size, which is 0.21 μB per atom, changes by −0.90% when squeezed and by +0.94% when stretched, so d ln m/d ln V is 0.46. The net moment doesn't change.", "The remaining notes are on the crystal's structure and ground state.", "Another structure of this formula, one from Alexandria in space group C2/m, lies 23 meV per atom below the crystal.", "The magnetic order is undecided, since the lowest states are too close to rank with confidence.", "The gap depends on the order: in r²SCAN+U and on the same k-points, another state, with opposed spins and no net moment, has a gap that is 0.06 eV wider."]}, "run_times": {"this_property": ["r²SCAN+U relaxation in a fixed cell, 8 runs (12 atoms, 288 k-points, spin-polarised): from 17 s (1 step) to 67 s (6 steps) on 16 vCPUs (AMD EPYC), summing to 4.7 min.", "r²SCAN+U single point with band energies, 3 runs (12 atoms, 288 k-points, bands at 42 k-points, spin-polarised): 12 to 16 s each on 16 vCPUs (AMD EPYC), summing to 44 s.", "Together these used 86 vCPU-minutes."]}}